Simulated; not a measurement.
{"formula": "RbCuTeSe3", "space_group": "P2_1/m", "property": "plasma frequency and Fermi velocity", "method": {"name": "r²SCAN+rVV10", "program": "The DFT code and BoltzTraP2 26.3.1", "known_error": "In our tests on 28 metals, its plasma frequencies missed the measured ones by 13% in the median and were mostly too high, most of all in the magnets Fe and FeSn, at 1.7 and 2.6 times the measured."}, "notes": ["The remaining notes are on the crystal's structure and ground state.", "r²SCAN+rVV10 puts Cu's and Ag's filled d levels too high, so such a compound's gap is typically 0.6 to 1.1 eV too narrow, and can close."], "caution": "Some of these results are doubtful; see the notes after them.", "values": {"plasma_frequency_eV": null, "rms_fermi_velocity_1e5_m_per_s": null, "resistivity_times_mean_free_path_1e-16_ohm_m2": null}, "structure": {"cell": {"a": 9.311, "b": 4.056, "c": 9.432, "beta": 109.45}, "sites": [["Rb", "2e", 0.2033, 0.25, 0.2488], ["Cu", "2e", 0.0682, 0.25, 0.5758], ["Te", "2e", 0.6726, 0.25, 0.159], ["Se", "2e", 0.1228, 0.25, 0.8564], ["Se", "2e", 0.529, 0.25, 0.8244], ["Se", "2e", 0.7927, 0.25, 0.4612]], "relaxed_in": "r²SCAN+rVV10", "starting_structure": "a calculated one from the Alexandria database"}, "ground_state": {"method": "r²SCAN+rVV10", "program": "dft", "energy_above_hull_meV_per_atom": 46, "magnetic_order": "none"}, "notes_on_the_results": {"notes": ["The sums over the Fermi surface are at 300 K, without spin–orbit coupling. The plasma frequency is Drude's, unscreened. All electrons are taken to have one mean free path λ, which isn't calculated. Correlations that make electrons heavier are left out. The figures below failed a check, so they are only a guide, and aren't given as values.", "The plasma frequency is 1.52 eV along b, 0.60 along a and 0.18 normal to the ab plane, with a root mean square of 0.95. The root-mean-square velocity is 2.28 × 10⁵ m/s. On their own k-mesh, these sums have 0.18 states per eV and atom at the Fermi level.", "The resistivity times λ is 65.4 × 10⁻¹⁶ Ω m² along b, 348 along a and 3000 normal to the ab plane, with a harmonic mean of 162. A product of over 999 isn't given as a value, since it is only rough, and the k-mesh's noise can make it far too low.", "A plasma frequency under 0.2 eV may be mostly the k-mesh's noise.", "These figures fail our check of the slopes at some points, where the interpolated ones are about 6% too shallow."]}, "run_times": {"this_property": ["r²SCAN+rVV10 single point with band energies, 19 runs (12 atoms, 144 k-points): from 18 s (bands at 65 k-points) to 2.4 min (bands at 1,423 k-points) on 16 vCPUs, summing to 24 min.", "BoltzTraP2, band interpolation and Boltzmann transport, 4 runs (12 atoms, 4 bands): from 2 s (65 irreducible k-points) to 6 s (1,242 irreducible k-points) on 4 vCPUs (AMD EPYC), summing to 12 s.", "BoltzTraP2, band interpolation and Boltzmann transport, 2 runs (12 atoms, 4 bands): 23 s (3,480 irreducible k-points) and 3.4 min (9,962 irreducible k-points) on 32 vCPUs (AMD EPYC).", "Together these used 8.3 vCPU-hours."]}}